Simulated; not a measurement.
{"formula": "Ca8AsP3I4", "space_group": "R-3m", "property": "orbital make-up of the electronic states", "method": {"name": "r²SCAN+rVV10, with Löwdin's projections of the states", "program": "our DFT code", "known_error": "In our tests on 61 crystals, our DFT code and VASP agreed within 0.05 eV on a centre and 1 point on a share nine times in ten, but another choice of orbitals often changes a share by 10 to 60% of itself, and typically moves a centre by 0.1 eV, or by 0.3 for an early metal's d and 0.7 for a metal's p."}, "notes": ["Our DFT code projects the states on free atoms' orbitals, made orthogonal by Löwdin's method, and our own script averages over energy, so counts and shares are approximate.", "A shell's centre is the mean energy of the middle 80% of its filled states, over all its element's atoms, and its marks are the means around their 10% and 90% points. Its count includes its share of the bonds, so a formally empty shell has one too.", "Energies are from the valence-band top, and states are counted down to −17 eV. A shell may have gaps between its marks, so its centre is a mean and needn't be a level. Weight in a distant band can pull a mark far out, and the centre too.", "The shares of the highest filled and the lowest empty state are means over any states that are degenerate with them. Those within 0.3 eV can differ, since a flatter band nearby can outweigh that state.", "The rest of the states lies in shells that aren't named, such as most elements' outer s, or in no orbital, as between the atoms. Most metals' empty p shells aren't projected on, so their neighbours' counts and shares take in part of that weight.", "The empty d shell of Ca is projected on for the shares, and not for the counts.", "The d shell of Ca is wide enough to take in part of the neighbours' states, so its weight in the filled states can be too high.", "These states are calculated without spin–orbit coupling, which would split I 5p.", "The remaining notes are on the crystal's structure and ground state.", "The gap in r²SCAN+rVV10 is typically 20 to 30% too narrow, by our tests."], "values": {"filled_shells": {"As 4s": {"electrons_per_atom": 1.8, "centre_eV": -8.93, "lower_mark_eV": -9.0, "upper_mark_eV": -8.4}, "As 4p": {"electrons_per_atom": 5.0, "centre_eV": -0.69, "lower_mark_eV": -1.6, "upper_mark_eV": -0.2}, "P 3p": {"electrons_per_atom": 5.0, "centre_eV": -0.81, "lower_mark_eV": -1.6, "upper_mark_eV": -0.3}, "I 5p": {"electrons_per_atom": 5.7, "centre_eV": -3.63, "lower_mark_eV": -4.4, "upper_mark_eV": -2.6}}, "shares_within_0.3_eV_of_the_valence_band_top_percent": {"P 3p": 43, "As 4p": 28, "Ca 3d": 26, "I 5p": 1, "the rest": 1}, "shares_within_0.3_eV_of_the_conduction_band_bottom_percent": {"Ca 3d": 88, "P 3p": 1, "I 5p": 1, "the rest": 10}, "shares_of_the_highest_filled_state_percent": {"P 3p": 41, "As 4p": 29, "Ca 3d": 25, "I 5p": 5, "the rest": 1}, "shares_of_the_lowest_empty_state_percent": {"Ca 3d": 89, "the rest": 10}}, "structure": {"cell": {"a": 8.6, "c": 22.118}, "sites": [["Ca", "6c", 0, 0, 0.2697], ["Ca", "18h", 0.1648, 0.8352, 0.6026], ["As", "3a", 0, 0, 0], ["P", "9e", 0.5, 0, 0], ["I", "3b", 0, 0, 0.5], ["I", "9d", 0.5, 0, 0.5]], "relaxed_in": "r²SCAN+rVV10", "starting_structure": "a calculated one from the Alexandria database"}, "ground_state": {"method": "r²SCAN+rVV10", "program": "our DFT code", "energy_above_hull_meV_per_atom": 1, "magnetic_order": "none"}, "run_times": {"this_property": ["Our DFT code, r²SCAN+rVV10 single point with density of states, 2 runs (16 atoms, 4×4×4 k-mesh, 8×8×8 k-mesh for the density of states): 17 to 45 s each on 16 vCPUs.", "Of these, the runs added for the analysis of the shells (methods run: r²SCAN+rVV10) used 4.5 vCPU-minutes.", "Of these, the runs added for the analysis of the band edges (methods run: r²SCAN+rVV10) used 12 vCPU-minutes.", "A calculation may also rest on runs that weren't added for it."]}}